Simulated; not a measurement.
{"formula": "NaCl", "space_group": "Fm-3m", "property": "relaxed structure and ground state", "method": {"name": "PBEsol", "program": "dft", "in_general": "The crystal is relaxed with density functional theory in a plane-wave PAW code, using PBEsol, a GGA functional, with spin. DFT starts from a learned potential's guess (PET-MAD or PET-OMat) where that lies near the starting structure, and from the starting structure too where the guess goes far. A few collinear magnetic orders are tried wherever a moment survives, and the relaxation keeps the starting symmetry unless such an order lowers it. All this is at 0 K, for perfectly ordered crystals, without zero-point energy, spin–orbit coupling, a Hubbard U or long-range dispersion forces."}, "values": {"volume_Å3_per_atom": 21.97, "density_g_per_cm3": 2.21, "formation_energy_eV_per_atom": -1.853, "band_gap_eV": 5.01, "least_direct_gap_eV": 5.01, "magnetic_order": "none"}, "structure": {"cell": {"a": 5.601}, "sites": [["Na", "4a", 0, 0, 0], ["Cl", "4b", 0.5, 0.5, 0.5]], "relaxed_in": "PBEsol", "starting_structure": "a measured one from the Crystallography Open Database", "before_relaxation": {"space_group": "Fm-3m", "cell": {"a": 5.639}, "sites": [["Na", "4a", 0, 0, 0], ["Cl", "4b", 0.5, 0.5, 0.5]]}}, "measured": ["Measured at 295 K: a = 5.639 Å (Jürgens et al., Inorganic Chemistry, 2000; COD 4300180). The relaxed volume is 2.0% smaller."], "notes_on_the_results": {"notes": ["Relaxed NaCl: space group Fm-3m, 2 atoms in the primitive cell, 21.97 Å³ per atom, 2.21 g/cm³", "Neighbours: Na has 6 Cl at 2.80 Å [NaCl₆ octahedron]. Cl has 6 Na at 2.80 Å. The shortest Na–Na distance is 3.96 Å.", "Formation energy: −1.853 eV per atom, from bcc Na (space group Im-3m) and Cl₂ molecules.", "Magnetism: no moments survive from a start with parallel spins.", "Band gap (PBEsol): 5.01 eV, direct, at Γ."]}, "run_times": {"this_calculation": ["PBEsol single point, 2 runs (2 atoms): 1 s (6×6×6 k-mesh, spin-polarised) and 1 s (1,024 k-points) on 4 vCPUs (Intel Xeon).", "PBEsol relaxation (2 atoms, 6×6×6 k-mesh, 2 steps): 2 s on 4 vCPUs (Intel Xeon).", "PBEsol single point with band energies, 2 runs (2 atoms, 6×6×6 k-mesh): 1 s (bands at 68 k-points) and 1 s (bands at 2 k-points) on 4 vCPUs (Intel Xeon).", "Together these used 24 vCPU-seconds."]}}